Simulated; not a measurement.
{"formula": "Fe2ICl6", "space_group": "C2/c", "property": "Bader charges", "method": {"name": "r²SCAN+U+rVV10 (U = 2.5 eV on Fe), with Bader's analysis of the density", "program": "our DFT code", "known_error": "In our tests on over 100 crystals, our DFT code's and VASP's mean charges of an element differed by 0.01 e in the median, and by about 0.3 e at most, in perchlorates, where our DFT code's match a calculation with all the electrons."}, "notes": ["Sites are numbered by element in the order of the structure's list, and are given only where an element's atoms differ by 0.05 e or more.", "A Bader charge is not an oxidation state: in a salt it's usually smaller, and in an alloy it also counts how the atoms share the space.", "Our own script averages the atoms' charges, and gives any maximum of the density on a bond between two like atoms of a non-metal or metalloid to those atoms.", "Electrons between the atoms, as in an electride, count as an atom's unless the density has a maximum there.", "The values leave out spin–orbit coupling.", "The remaining notes are on the crystal's structure and ground state.", "r²SCAN+U+rVV10 can choose the wrong magnetic order, or give one to a crystal that really has none."], "caution": "The crystal's structure or ground state is in some doubt; see the notes after the results.", "values": {"mean_charges_e": {"Fe": 1.59, "I": 0.05, "Cl": -0.54}, "charges_of_unlike_sites_e": {"Cl1": -0.5, "Cl2": -0.59, "Cl3": -0.53}, "mean_basin_volumes_Å3": {"Fe": 11.2, "I": 45.1, "Cl": 33.2}}, "structure": {"cell": {"a": 16.84, "b": 12.368, "c": 5.752, "beta": 111.93}, "sites": [["Fe", "8f", 0.1697, 0.105, 0.0755], ["I", "4e", 0, 0.5287, 0.25], ["Cl", "8f", 0.0698, 0.2091, 0.085], ["Cl", "8f", 0.1471, 0.0731, 0.6614], ["Cl", "8f", 0.2015, 0.3496, 0.7021]], "relaxed_in": "r²SCAN+U+rVV10 (U = 2.5 eV on Fe)", "starting_structure": "a calculated one from the Alexandria database"}, "ground_state": {"method": "r²SCAN+U+rVV10", "program": "our DFT code", "energy_above_hull_meV_per_atom": 119, "magnetic_order": "antiferromagnetic"}, "notes_on_the_results": {"notes": ["The basins leave out 4% of the cell, where the density is under 0.001 electrons per bohr³.", "The remaining notes are on the crystal's structure and ground state.", "The crystal's relaxation moved far from the starting structure.", "The crystal comes out as a metal with its U, which suits insulators: a U favours moments, and an order of charges or orbitals that would open a gap can be missed.", "Spin–orbit coupling takes the ground state's density of states at the Fermi level from 0.11 to 0.14 per eV per atom."]}, "run_times": {"this_property": ["Our DFT code, r²SCAN+U+rVV10 single point with Bader charges (36 atoms, 45 k-points, spin-polarised): 2.8 min on 16 vCPUs (Intel Xeon)."]}}